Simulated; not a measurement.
{"formula": "Cu3TaTeS3", "space_group": "R3m", "property": "spin–orbit splittings at the band edges", "method": {"name": "r²SCAN with spin–orbit coupling", "program": "dft", "known_error": "In our tests on 11 semiconductors with no atom heavier than tellurium, r²SCAN's split-off energies were typically 5% under the measured ones (in Carrier and Wei, arXiv:cond-mat/0403409), while its gaps are usually too narrow, and its spin splittings have had only one test against measurement (Sakano et al., arXiv:1205.3005)."}, "notes": ["The bands, and so the gap, were made self-consistent with spin–orbit coupling, with no atom moved.", "Coordinates of k are in the reciprocal axes of the conventional cell.", "The remaining notes are on the crystal's structure and ground state.", "r²SCAN puts Cu's and Ag's filled d levels too high, so such a compound's gap is typically 0.6 to 1.1 eV too narrow, and can close."], "caution": "Some of these results are doubtful; see the notes after them.", "structure": {"cell": {"a": 8.073, "c": 9.37}, "sites": [["Cu", "9b", 0.1631, 0.8369, 0], ["Ta", "3a", 0, 0, 0.1708], ["Te", "3a", 0, 0, 0.4526], ["S", "9b", 0.1788, 0.8212, 0.7524]], "relaxed_in": "r²SCAN", "starting_structure": "a calculated one, made by putting other elements into a structure from the Materials Project or the Crystallography Open Database and relaxing it with the learned potential PET-OMat"}, "values": {"r²SCAN_gap_without_the_coupling_eV": 1.76, "r²SCAN_gap_with_the_coupling_eV": 1.68, "valence_top_at": "zone-boundary point k = (0, 1, 0.5)", "conduction_bottom_at": "near k = (0.5, 0.01, 0.44)", "valence_spin_splitting_meV": 0, "valence_spin_splitting_coefficient_α_eV_Å": "under 0.05", "conduction_spin_splitting_meV": 22, "conduction_spin_splitting_coefficient_α_eV_Å": 0.32}, "ground_state": {"method": "r²SCAN", "program": "dft", "energy_above_hull_meV_per_atom": 0, "magnetic_order": "none"}, "notes_on_the_results": {"notes": ["Without the coupling, the valence edge at the zone-boundary point k = (0, 1, 0.5) has three levels within 220 meV. With it, the second pair of levels there lies 118 meV lower than the first, and the third 284 meV lower. The closest fit to one threefold level has a split-off energy of 141 meV, with the reverse of the coupling's sign in p orbitals. That doesn't count as a value, since unrelated levels can fit an energy so far under their spread by chance.", "Without the coupling, the conduction edge isn't a threefold level that lies clear of the other bands, so it gets no split-off energy.", "Spins at the valence edge: the band's two branches lie within 1 meV of each other. Near the zone-boundary point k = (0, 1, 0.5) they have no splitting that is linear in k, or one with a coefficient under 0.05 eV Å. The fit gives about 0.006, which is too small to be resolved here.", "Spins at the conduction edge: the band's two branches lie 22 meV apart. The edge lies 0.039 Å⁻¹ from the zone-boundary point k = (0.5, 0, 0.5), where time reversal makes them meet, and 5.1 meV lower than the band there. Near that point they part by 2αk, with a linear coefficient α of 0.32 eV Å along [2 1 −2], 0.19 along [0 1 0], and next to nothing at right angles to both. The spins turn the opposite way to k as k goes round the point, in Dresselhaus's pattern. Their component along any one axis makes up at most 74% of their squared length, with each direction of k weighted by its splitting squared. The points that are equivalent to it, or nearly, have other axes, and over them all the share is 43%. Rashba's pattern makes up 7% of the spins' squared length, with the same weights."]}, "run_times": {"this_property": ["r²SCAN+SOC single point with band energies (8 atoms, 54 k-points, with a search for the band edges over many further k-points): 18 s on 16 vCPUs (AMD EPYC)."]}}